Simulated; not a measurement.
{"formula": "LiCu2BP2O8(OH)2", "space_group": "C2/c", "property": "a calculation that gave no result", "of": {"calculation": "magnetocrystalline anisotropy", "settings": {"functional": "r2SCAN", "self-consistent": false}}, "method": {"name": "magnetocrystalline anisotropy, for the crystal as relaxed in r²SCAN+U (U = 3 eV on Cu)", "program": "dft"}, "notes": ["The remaining notes are on the crystal's structure and ground state.", "A real form can lie above another if it is made at high pressure or temperature. DFT can also misrank two forms, as r²SCAN puts rutile above anatase, and hcp Co above bcc.", "In our tests on ten oxides and oxychlorides of divalent Cu, the gap in r²SCAN with a U missed measured ones by 0.4 eV on average, and was from 1.0 too narrow to 0.4 too wide.", "r²SCAN+U can choose the wrong magnetic order, or give one to a crystal that really has none."], "caution": "The crystal's structure or ground state is in some doubt; see the notes after the results.", "structure": {"cell": {"a": 15.137, "b": 4.761, "c": 9.645, "beta": 91.12}, "sites": [["Li", "4c", 0.25, 0.25, 0], ["Cu", "8f", 0.15, 0.2058, 0.7292], ["H", "8f", 0.0715, 0.143, 0.0796], ["B", "4e", 0, 0.2233, 0.25], ["P", "8f", 0.1437, 0.3214, 0.4123], ["O", "8f", 0.0533, 0.4052, 0.3416], ["O", "8f", 0.0541, 0.0417, 0.1619], ["O", "8f", 0.1464, 0.4306, 0.5609], ["O", "8f", 0.156, 0.0022, 0.4061], ["O", "8f", 0.2147, 0.4858, 0.3322]], "relaxed_in": "r²SCAN+U (U = 3 eV on Cu)", "starting_structure": "a measured one from the Crystallography Open Database"}, "ground_state": {"method": "r²SCAN+U", "program": "dft", "energy_above_hull_meV_per_atom": 8, "magnetic_order": "ferromagnetic", "kind_of_order_is_decided_in_this_method": false}, "notes_on_the_results": {"notes": ["The anisotropy is not settled, since second variation couldn't be solved, and self-consistent runs alone aren't made for an order of so low a symmetry. The finest k-mesh has 30 points, with a smearing of 0.05 eV.", "The remaining notes are on the crystal's structure and ground state.", "The crystal lies 8 meV per atom above another structure of this formula, a measured one (COD 7021321) in space group P2_12_12_1.", "The magnetic order is undecided, since the lowest states are too close to rank with confidence."]}, "run_times": {"this_calculation": ["r²SCAN single point with force-theorem magnetic anisotropy, stopped by an error (36 atoms, 30 k-points, spin-polarised): 35 s on 16 vCPUs (AMD EPYC).", "r²SCAN single point (36 atoms, 30 k-points, spin-polarised): 24 s on 16 vCPUs (AMD EPYC).", "pymatgen, Ewald sums of magnetic dipoles: 2 s on 4 vCPUs (Intel Xeon).", "Together these used 16 vCPU-minutes."]}}